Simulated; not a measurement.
{"material": "ScSb on O-terminated diamond(001)", "family": "contacts to diamond", "design": {"semiconductor": "diamond", "face": "(001)", "contact": "ScSb", "termination": "O"}, "name": "ScSb on O-terminated diamond(001)", "semiconductor": "diamond", "semiconductor_face": "(001)", "contact": "ScSb", "contact_structure": "relaxed from COD 1527139", "contact_space_group": "Fm-3m", "spin": "none, so any magnetic order is left out", "terminating_element": "O", "segregated_element": null, "method": "Periodic cells of alternating semiconductor and contact, each with two interfaces and its own orientation of the contact, which takes the strain. The learned potential PET-MAD chose each cell's endings and arrangement. Our DFT code then relaxed all but the semiconductor's middle in r²SCAN (PAW, 480 eV). A barrier joins r²SCAN's Fermi level to the bulk's HSE06 band edges through the electrostatic potential in that middle, with spin–orbit coupling in the valence edge. It and the interface energy are means of the cell's two interfaces. The interface energy is against the bulk semiconductor and the strained contact, whose strain energy is the learned potential's, at the chemical potentials given, which are in the middle of any range that is left free, and against the pure element for any added atoms. That with no reservoir has each cell at the potentials that favour it least, of those that the two crystals allow. A relaxation has settled once its forces are under 0.12 eV/Å and the next step promises under 0.03 eV, or once they are under 0.35 eV/Å and two steps have gained under 0.03 eV.", "check_against_measurements": {"summary": "This method failed its comparison with measurements on such contacts. Against published hole barriers of 38 contacts on bare or terminated diamond, it was 0.62 eV off (root mean square), and 0.31 eV too high on average. The difference between two contacts or terminations was 0.66 eV off, which ties with the 0.67 eV of predicting none. Compounds and interface energies are unchecked. That comparison came before terminated faces were made to keep their order, and a rerun of most of those cases was no better. The calculated gap is 5.30 eV, against a measured 5.47 (as quoted by Baumann and Nemanich, Journal of Applied Physics 83, 2072, 1998). So these values are this method's, and aren't known to be a real contact's.", "properties": {}}, "notes": ["with one cell, the barrier is that of the arrangement found, and another search could give a different one", "the interface energy includes the added atoms' binding, against their own gas or crystal, so it can be negative", "every interface is clean and at 0 K; the search lets the outer 3 to 4 Å of each crystal mix, which for a reactive metal can take up most or all of the contact, as that may be only 11 Å thick", "the search is short and can miss the lowest arrangement, and the barriers have no image lowering or band bending", "the k-mesh is shifted to leave out the zone's centre, so states at a band's very edge aren't sampled; a negative barrier means that the Fermi level lies in the band, and its size is rough", "VASP supplied the band edges' small steps from the k-mesh to the true extrema, and the spin–orbit shift", "each face has one terminating atom for each of its outer atoms, and the search favoured arrangements that keep that layer on it under the contact"], "electron_barrier_eV": 3.16, "hole_barrier_eV": 2.13, "hse06_band_gap_eV": 5.3, "interface_energy_J_per_m2": -3.38, "interface_energy_with_no_reservoir_J_per_m2": -3.38, "values_are": "means over the cells", "cells_without_a_result": 0, "barrier_standard_error_eV": 0.52, "barrier_standard_error_is": "from the 0.52 eV by which such a contact's cells usually scatter", "chemical_potentials_against_the_elements_eV": {"C": 0.0, "Sc": -1.14, "Sb": -1.14}, "cells": [{"contact_face": "(100)", "contact_strains_percent": [-4.3, -4.3], "area_angstrom2": 31.7, "formula": "C85O10Sb10Sc10", "electron_barrier_eV": 3.16, "hole_barrier_eV": 2.13, "interface_energy_J_per_m2": -3.38, "k_mesh": [6, 6, 1], "largest_force_eV_per_angstrom": 0.345, "relaxation_settled": true, "thickest_mixed_layer_angstrom": 0.0, "contact_atoms": 20, "contact_atoms_over_3.6_angstrom_from_the_semiconductors": 16, "structure_from_the_learned_potential": {"lattice_angstrom": [[2.518, 5.035, 0.0], [-5.035, 2.518, 0.0], [-0.285, -0.65, 33.665]], "species": ["Sb", "Sb", "Sc", "Sc", "O", "O", "O", "O", "O", "C", "C", "C", "C", "C", "C", "C", "C", "C", "C", "C", "C", "C", "C", "C", "C", "C", "C", "C", "C", "C", "C", "C", "C", "C", "C", "C", "C", "C", "C", "C", "C", "C", "C", "C", "C", "C", "C", "C", "C", "C", "C", "C", "C", "C", "C", "C", "C", "C", "C", "C", "C", "C", "C", "C", "C", "C", "C", "C", "C", "C", "C", "C", "C", "C", "C", "C", "C", "C", "C", "C", "C", "C", "C", "C", "C", "C", "C", "C", "C", "C", "C", "C", "C", "C", "O", "O", "O", "O", "O", "Sc", "Sc", "Sb", "Sb", "Sc", "Sc", "Sb", "Sb", "Sc", "Sc", "Sb", "Sb", "Sc", "Sc", "Sb", "Sb"], "cartesian_positions_angstrom": [[-1.769, 3.295, -11.479], [1.347, 4.576, -11.108], [-0.974, 6.029, -9.518], [-3.77, 3.964, -9.389], [-4.887, 2.525, -8.46], [-2.54, 2.533, -8.411], [-2.449, 5.064, -8.385], [0.064, 5.017, -8.298], [-0.024, 2.581, -8.268], [-4.586, 2.529, -7.113], [-2.914, 2.521, -7.078], [-2.08, 5.025, -7.056], [-0.408, 5.024, -7.049], [-0.008, 2.534, -7.052], [0.05, 1.258, -6.266], [-2.428, 6.307, -6.26], [-2.51, 3.775, -6.236], [-0.075, 6.289, -6.232], [-0.056, 3.781, -6.228], [-1.277, 1.234, -5.398], [1.278, 3.793, -5.393], [-3.762, 3.825, -5.322], [-1.273, 3.733, -5.307], [-1.253, 6.306, -5.276], [1.263, 5.039, -4.475], [-1.261, 2.49, -4.451], [1.266, 2.538, -4.457], [-3.779, 2.531, -4.431], [-1.263, 5.033, -4.426], [0.0, 5.036, -3.561], [-2.518, 2.518, -3.561], [-2.518, 5.036, -3.561], [0.0, 0.0, -3.561], [0.0, 2.518, -3.561], [0.0, 6.294, -2.67], [-2.518, 3.777, -2.67], [-2.518, 6.294, -2.67], [0.0, 1.259, -2.67], [0.0, 3.777, -2.67], [1.259, 3.777, -1.78], [-1.259, 1.259, -1.78], [-1.259, 3.777, -1.78], [-1.259, 6.294, -1.78], [-3.777, 3.777, -1.78], [1.259, 5.036, -0.89], [-1.259, 2.518, -0.89], [-1.259, 5.036, -0.89], [-3.777, 2.518, -0.89], [1.259, 2.518, -0.89], [-2.518, 5.036, 0.0], [0.0, 0.0, 0.0], [0.0, 2.518, 0.0], [0.0, 5.036, 0.0], [-2.518, 2.518, 0.0], [-2.518, 6.294, 0.89], [0.0, 1.259, 0.89], [0.0, 3.777, 0.89], [-2.518, 1.259, 0.89], [-2.518, 3.777, 0.89], [-1.259, 3.777, 1.78], [-1.259, 6.294, 1.78], [-3.777, 3.777, 1.78], [1.259, 3.777, 1.78], [-1.259, 1.259, 1.78], [-1.259, 5.036, 2.67], [-3.777, 2.518, 2.67], [1.259, 2.518, 2.67], [1.259, 5.036, 2.67], [-1.259, 2.518, 2.67], [0.0, 2.518, 3.561], [0.0, 5.036, 3.561], [-2.518, 2.518, 3.561], [-2.518, 5.036, 3.561], [0.0, 0.0, 3.561], [-2.512, 3.771, 4.431], [-0.011, 1.258, 4.429], [0.024, 3.774, 4.448], [-0.02, 6.299, 4.451], [-2.516, 6.297, 4.479], [-3.783, 3.775, 5.286], [-1.207, 3.754, 5.301], [-1.309, 1.281, 5.317], [-1.274, 6.315, 5.392], [1.277, 3.759, 5.393], [-1.257, 4.974, 6.221], [-1.25, 2.522, 6.234], [-3.77, 4.957, 6.243], [1.264, 5.093, 6.255], [-3.782, 2.602, 6.263], [-0.009, 5.028, 7.026], [-2.494, 2.931, 7.062], [-2.496, 4.622, 7.058], [-0.008, 2.125, 7.085], [-0.01, 0.443, 7.112], [-0.055, 5.034, 8.244], [-2.491, 5.084, 8.314], [-2.522, 2.537, 8.387], [-0.036, 2.48, 8.429], [-0.027, 0.132, 8.458], [-3.546, 3.979, 9.444], [-1.476, 1.202, 9.468], [-0.101, 3.669, 11.105], [-1.902, 6.953, 11.479], [-0.626, 1.698, 13.272], [-2.06, 5.593, 14.056], [-3.131, 3.004, 13.862], [0.447, 4.317, 13.849], [0.364, 4.106, 16.844], [-3.434, 2.935, 16.82], [-2.138, 5.428, 17.003], [-0.935, 1.625, 16.654], [-1.084, 1.741, 19.599], [-2.406, 5.323, 20.288], [-3.705, 2.841, 19.789], [0.196, 4.247, 19.833]]}, "structure_relaxed_in_r2scan": {"lattice_angstrom": [[2.518, 5.035, 0.0], [-5.035, 2.518, 0.0], [-0.428, -0.149, 33.615]], "species": ["Sb", "Sb", "Sc", "Sc", "O", "O", "O", "O", "O", "C", "C", "C", "C", "C", "C", "C", "C", "C", "C", "C", "C", "C", "C", "C", "C", "C", "C", "C", "C", "C", "C", "C", "C", "C", "C", "C", "C", "C", "C", "C", "C", "C", "C", "C", "C", "C", "C", "C", "C", "C", "C", "C", "C", "C", "C", "C", "C", "C", "C", "C", "C", "C", "C", "C", "C", "C", "C", "C", "C", "C", "C", "C", "C", "C", "C", "C", "C", "C", "C", "C", "C", "C", "C", "C", "C", "C", "C", "C", "C", "C", "C", "C", "C", "C", "O", "O", "O", "O", "O", "Sc", "Sc", "Sb", "Sb", "Sc", "Sc", "Sb", "Sb", "Sc", "Sc", "Sb", "Sb", "Sc", "Sc", "Sb", "Sb"], "cartesian_positions_angstrom": [[-1.534, 3.322, -11.444], [1.457, 4.459, -11.027], [-0.953, 6.01, -9.58], [-3.759, 3.95, -9.446], [-4.89, 2.546, -8.452], [-2.539, 2.521, -8.416], [-2.445, 5.055, -8.405], [0.05, 5.016, -8.306], [0.025, 2.57, -8.264], [-4.586, 2.525, -7.118], [-2.899, 2.514, -7.088], [-2.095, 5.02, -7.075], [-0.408, 5.016, -7.053], [-0.003, 2.523, -7.05], [0.05, 1.25, -6.266], [-2.435, 6.3, -6.27], [-2.51, 3.77, -6.242], [-0.072, 6.287, -6.236], [-0.054, 3.768, -6.233], [-1.271, 1.234, -5.393], [1.277, 3.78, -5.402], [-3.761, 3.821, -5.329], [-1.27, 3.729, -5.311], [-1.26, 6.301, -5.281], [1.263, 5.022, -4.486], [-1.26, 2.493, -4.456], [1.263, 2.534, -4.459], [-3.774, 2.532, -4.433], [-1.267, 5.026, -4.43], [0.0, 5.036, -3.561], [-2.518, 2.518, -3.561], [-2.518, 5.036, -3.561], [0.0, 0.0, -3.561], [0.0, 2.518, -3.561], [0.0, 6.294, -2.67], [-2.518, 3.777, -2.67], [-2.518, 6.294, -2.67], [0.0, 1.259, -2.67], [0.0, 3.777, -2.67], [1.259, 3.777, -1.78], [-1.259, 1.259, -1.78], [-1.259, 3.777, -1.78], [-1.259, 6.294, -1.78], [-3.777, 3.777, -1.78], [1.259, 5.036, -0.89], [-1.259, 2.518, -0.89], [-1.259, 5.036, -0.89], [-3.777, 2.518, -0.89], [1.259, 2.518, -0.89], [-2.518, 5.036, 0.0], [0.0, 0.0, 0.0], [0.0, 2.518, 0.0], [0.0, 5.036, 0.0], [-2.518, 2.518, 0.0], [-2.518, 6.294, 0.89], [0.0, 1.259, 0.89], [0.0, 3.777, 0.89], [-2.518, 1.259, 0.89], [-2.518, 3.777, 0.89], [-1.259, 3.777, 1.78], [-1.259, 6.294, 1.78], [-3.777, 3.777, 1.78], [1.259, 3.777, 1.78], [-1.259, 1.259, 1.78], [-1.259, 5.036, 2.67], [-3.777, 2.518, 2.67], [1.259, 2.518, 2.67], [1.259, 5.036, 2.67], [-1.259, 2.518, 2.67], [0.0, 2.518, 3.561], [0.0, 5.036, 3.561], [-2.518, 2.518, 3.561], [-2.518, 5.036, 3.561], [0.0, 0.0, 3.561], [-2.508, 3.77, 4.43], [-0.014, 1.261, 4.436], [0.025, 3.775, 4.453], [-0.023, 6.3, 4.458], [-2.511, 6.297, 4.485], [-3.783, 3.78, 5.285], [-1.211, 3.762, 5.305], [-1.307, 1.28, 5.324], [-1.27, 6.312, 5.402], [1.282, 3.771, 5.395], [-1.262, 4.976, 6.224], [-1.254, 2.529, 6.24], [-3.769, 4.971, 6.235], [1.262, 5.09, 6.269], [-3.788, 2.603, 6.275], [-0.015, 5.049, 7.036], [-2.503, 2.943, 7.075], [-2.5, 4.638, 7.058], [-0.001, 2.144, 7.082], [-0.013, 0.456, 7.133], [-0.064, 5.152, 8.246], [-2.482, 5.115, 8.307], [-2.526, 2.599, 8.407], [-0.014, 2.516, 8.409], [-0.031, 0.169, 8.474], [-3.521, 4.083, 9.512], [-1.475, 1.267, 9.495], [-0.225, 3.669, 11.082], [-1.772, 6.965, 11.413], [-0.498, 1.405, 13.247], [-1.864, 5.274, 13.762], [-2.992, 2.715, 13.844], [0.625, 3.979, 13.802], [0.301, 3.899, 16.824], [-3.455, 2.63, 16.833], [-2.212, 5.155, 16.785], [-0.934, 1.375, 16.776], [-1.128, 1.419, 19.911], [-2.309, 5.032, 19.802], [-3.717, 2.568, 19.83], [0.284, 3.874, 19.802]]}}], "run_times": ["structure search with the learned potential PET-MAD (115 atoms): 1,465 s on 16 vCPUs (AMD EPYC).", "r²SCAN relaxation in our DFT code (115 atoms): 133 s on 16 vCPUs (AMD EPYC).", "r²SCAN single point in our DFT code (115 atoms): 196 s on 16 vCPUs (AMD EPYC)."]}